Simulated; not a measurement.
{"formula": "AcMn3Cr4O12", "space_group": "Im-3", "property": "orbital make-up of the electronic states", "method": {"name": "r²SCAN+U (U = 1.7 eV on Mn and 1 eV on Cr), with Löwdin's projections of the states", "program": "our DFT code", "known_error": "In our tests on eleven compounds of Cr to Ni, VASP's U, which acts on other orbitals than our DFT code's, gave the d states 1 to 9 points more of the valence edge, in one made the lowest empty state another band's, and moved the d states' centre up by up to 0.4 eV and the anion's p down by up to 0.6 in the five where those were compared, while another choice of orbitals often changes a share by 10 to 60% of itself."}, "notes": ["Our DFT code projects the states on free atoms' orbitals, made orthogonal by Löwdin's method, and our own script averages over energy, so counts and shares are approximate.", "A shell's centre is the mean energy of the middle 80% of its filled states, over all its element's atoms, and its marks are the means around their 10% and 90% points. Its count includes its share of the bonds, so a formally empty shell has one too.", "What a shell has below the lowest energy that is counted, as in the 2s bands of N, O and F, is left out, so its count can be short.", "Energies are from the valence-band top, and states are counted down to −12 eV. A shell may have gaps between its marks, so its centre is a mean and needn't be a level. Weight in a distant band can pull a mark far out, and the centre too.", "The U lowers the filled states of the shell that it acts on and raises the empty ones, so these figures depend on its size.", "The shares of the highest filled and the lowest empty state are means over any states that are degenerate with them. Those within 0.3 eV can differ, since a flatter band nearby can outweigh that state.", "The rest of the states lies in shells that aren't named, such as most elements' outer s, or in no orbital, as between the atoms. Most metals' empty p shells aren't projected on, so their neighbours' counts and shares take in part of that weight.", "The d shell of Ac is wide enough to take in part of the neighbours' states, so its weight in the filled states can be too high.", "The f shell of Ac is empty in the free atom, so its count is mixed in from other states, and its weight in the filled states depends much on the projection.", "The values leave out spin–orbit coupling.", "The remaining notes are on the crystal's structure and ground state.", "In our tests on oxides, the gap in r²SCAN with a U missed measured ones by 0.5 eV on average, and was about as often too wide as too narrow.", "r²SCAN+U can choose the wrong magnetic order, or give one to a crystal that really has none."], "caution": "The crystal's structure or ground state is in some doubt; see the notes after the results.", "values": {"filled_shells": {"Mn 3d": {"electrons_per_atom": 4.9, "centre_eV": -3.89, "lower_mark_eV": -5.8, "upper_mark_eV": -1.8}, "Cr 3d": {"electrons_per_atom": 4.1, "centre_eV": -2.35, "lower_mark_eV": -5.4, "upper_mark_eV": -0.3}, "Ac 6d": {"electrons_per_atom": 1.1, "centre_eV": -3.97, "lower_mark_eV": -6.0, "upper_mark_eV": -1.5}, "Ac 5f": {"electrons_per_atom": 0.5, "centre_eV": -3.54, "lower_mark_eV": -6.0, "upper_mark_eV": -1.2}, "O 2p": {"electrons_per_atom": 5.0, "centre_eV": -3.49, "lower_mark_eV": -5.7, "upper_mark_eV": -1.2}}, "shares_within_0.3_eV_of_the_valence_band_top_percent": {"Cr 3d": 48, "O 2p": 47, "Mn 3d": 2, "the rest": 3}, "shares_within_0.3_eV_of_the_conduction_band_bottom_percent": {"Mn 3d": 46, "O 2p": 34, "Cr 3d": 12, "Ac 6d": 1, "the rest": 7}, "shares_of_the_highest_filled_state_percent": {"Cr 3d": 50, "O 2p": 47, "Ac 6d": 1, "the rest": 2}, "shares_of_the_lowest_empty_state_percent": {"Mn 3d": 45, "O 2p": 31, "Cr 3d": 15, "Ac 6d": 1, "the rest": 8}}, "structure": {"cell": {"a": 7.448}, "sites": [["Mn", "6b", 0, 0.5, 0.5], ["Cr", "8c", 0.25, 0.25, 0.25], ["Ac", "2a", 0, 0, 0], ["O", "24g", 0, 0.1787, 0.3122]], "relaxed_in": "r²SCAN+U (U = 1.7 eV on Mn and 1 eV on Cr)", "starting_structure": "a calculated one from the Alexandria database"}, "ground_state": {"method": "r²SCAN+U", "program": "our DFT code", "energy_above_hull_meV_per_atom": 0, "magnetic_order": "antiferromagnetic"}, "notes_on_the_results": {"notes": ["The remaining notes are on the crystal's structure and ground state.", "The electrons with a U may settle in several states, and this is the lowest that a search found in this cell."]}, "run_times": {"this_property": ["Our DFT code, r²SCAN+U single point with density of states (40 atoms, 4×4×4 k-mesh, 8×8×8 k-mesh for the density of states, spin-polarised): 4.0 min on 16 vCPUs (Intel Xeon)."]}}